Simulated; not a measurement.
{"formula": "Ti2RhGa", "space_group": "P4/mmm", "property": "magnetic ground state among collinear orders", "method": {"name": "r²SCAN", "program": "dft", "known_error": "On metals with no moment on V to Ni or in an f shell in our tests, it told rightly whether a magnet has a net moment or is an antiferromagnet in 4 of 7, gave moments to 7 of 18 that have no magnetic order, and made weak magnets' moments several times too large. Its competing phases and elements may have used any of our builds. Put on one zero, their energies agreed within 0.13 meV per atom in nine of ten, but about one magnetic run in fifty ended in another state."}, "notes": ["The moments are spins alone, and a site's is that within a sphere whose radius is about 0.4 of its atom's shortest bond.", "The polarisation is averaged over about 0.1 eV.", "r²SCAN can give a metal moments that are too large, or that the real one lacks, and can choose the wrong order."], "caution": "Some of these results are doubtful; see the notes after them.", "values": {"magnetic_order": "ferromagnetic", "kind_of_order_is_decided_in_this_method": false, "net_moment_μB_per_formula_unit": 1.41, "magnetisation_T": 0.27, "site_moments_μB": {"Ti": 0.55, "Rh": 0.03}, "spin_polarisation_at_fermi_level_percent": 13, "list_of_orders": [{"order": "parallel spins", "energy_meV_per_magnetic_atom": 0}, {"order": "spins opposed in none of the Ti–Ti pairs at 2.84 Å, all at 3.74 Å and none at 4.02 Å", "energy_meV_per_magnetic_atom": 1.7}, {"order": "spins opposed in 1/4 of the Ti–Ti pairs at 2.84 Å, all at 3.74 Å and half at 4.02 Å", "energy_meV_per_magnetic_atom": 15.2}, {"order": "spins opposed in half of the Ti–Ti pairs at 2.84 Å, all at 3.74 Å and half at 4.02 Å (0.4 μB on Ti)", "energy_meV_per_magnetic_atom": 19.0}]}, "structure": {"cell": {"a": 4.019, "c": 3.744}, "sites": [["Ti", "2e", 0, 0.5, 0.5], ["Rh", "1a", 0, 0, 0], ["Ga", "1c", 0.5, 0.5, 0]], "relaxed_in": "r²SCAN", "starting_structure": "a calculated one from the Alexandria database"}, "ground_state": {"method": "r²SCAN", "program": "dft", "energy_above_hull_meV_per_atom": 67}, "notes_on_the_results": {"notes": ["By their coarse meshes of k-points, the list's energies can be several meV off.", "The magnetic order is undecided, since the lowest states are too close to rank with confidence. One of them has opposed spins and no net moment, and the values are for another.", "No state is clearly lower than this one, of those found from 11 collinear starts. The list's distances and energies, per Ti, are from rougher runs with fewer k-points, on the structure relaxed from parallel spins. With the two compared states relaxed and with the full k-points, the best other state lies 0.1 meV per Ti lower. That is so slight that parallel spins are shown by convention. The list leaves out further states, from +24 up."]}}